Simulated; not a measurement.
{"formula": "Zr2CoRu", "space_group": "P4/mmm", "property": "Mössbauer parameters", "of": {"nucleus": "99Ru"}, "method": {"name": "r²SCAN", "program": "dft", "known_error": "In our tests its isomer shifts missed 11 measured ones by 0.06 mm/s on average, of a range of 1.9."}, "notes": ["The parameters are for atoms at rest. Velocities are for the γ ray of 89.4 keV. The coupling is eQVzz, for the excited level's tabulated quadrupole moment Q of +231 mb (Stone, IAEA, INDC(NDS)-0833, 2021).", "The hyperfine field rests on the calculated magnetic order, leaves out its orbital and dipolar parts, which can be as large, and isn't given as a value. In our tests on two oxides, with parallel spins, it was 0.9 and 2.9 times the measured one.", "The isomer shift is against Ru metal, from the density at the nucleus by a straight line that is fitted to the measured shifts of 11 sites. Four of those are complex ions, which we calculated in salts of our own choice. We haven't compared this nucleus's calculated couplings with measured ones.", "The gradients are those of the magnetic state, whose order, uneven filling of the orbitals or slight distortion can give a site a gradient or an asymmetry that the structure's symmetry forbids.", "The remaining notes are on the crystal's structure and ground state.", "r²SCAN puts the magnetic metals Cr, Fe and Co too low in energy beside many of their compounds, so one that has been made can seem unstable, most of all where that element is among its competing phases.", "r²SCAN can give a metal moments that are too large, or that the real one lacks, and can choose the wrong order."], "values": {"sites": {"Ru": {"isomer_shift_mm_per_s": 0.13, "quadrupole_coupling_mm_per_s": -0.03, "Vzz_1e21_V_per_m2": -0.38, "asymmetry": 0, "Vzz_axis": "along c", "contact_hyperfine_field_T": null}}}, "structure": {"cell": {"a": 4.586, "c": 3.232}, "sites": [["Zr", "2e", 0, 0.5, 0.5], ["Co", "1a", 0, 0, 0], ["Ru", "1c", 0.5, 0.5, 0]], "relaxed_in": "r²SCAN", "starting_structure": "a calculated one from the Alexandria database"}, "ground_state": {"method": "r²SCAN", "program": "dft", "energy_above_hull_meV_per_atom": 17, "magnetic_order": "ferromagnetic"}, "notes_on_the_results": {"notes": ["At Ru the calculation gives a contact hyperfine field of +18.1 T, counted as positive along the crystal's net spin moment.", "By Löwdin's projections, Ru's d orbitals hold 7.43 electrons, and dxy + dx²−y² − (dxz + dyz)/2 − dz² is +0.01, with z along the axis of Vzz. These counts move charge from anions to cations, so they compare only between sites with like neighbours, and to about 0.03 electron. A positive imbalance makes Vzz more positive, but uneven p orbitals, which aren't counted, often outweigh it."]}, "run_times": {"this_property": ["r²SCAN single point with electric field gradients, 2 runs (4 atoms, spin-polarised): 57 s (5,508 k-points) and 2.1 min (14,450 k-points) on 16 vCPUs (Intel Xeon).", "r²SCAN single point (4 atoms, 3,456 k-points, spin-polarised): 1.8 min on 4 vCPUs (Intel Xeon).", "Together these used 56 vCPU-minutes."]}}